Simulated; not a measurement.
{"formula": "Ni3Pt", "space_group": "Pm-3m", "property": "magnetic moments under pressure", "method": {"name": "r²SCAN, from cells of slightly less and more volume with the shape and atoms relaxed, at 0 K", "program": "dft", "known_error": "In our tests of r²SCAN on three strongly magnetic metals, the net moment's fall with pressure was within 12% of the measured one in two of them, but three times too small in YFe₂, and in 29 crystals whose d ln m/d ln V was 1 or more, another meta-GGA found no magnetic order in half, and typically differed by a factor of two in the rest."}, "notes": ["The values leave out spin–orbit coupling.", "The remaining notes are on the crystal's structure and ground state.", "r²SCAN can give a metal moments that are too large, or that the real one lacks, and can choose the wrong order."], "caution": "Some of these results are doubtful; see the notes after them.", "structure": {"cell": {"a": 3.623}, "sites": [["Ni", "3c", 0, 0.5, 0.5], ["Pt", "1a", 0, 0, 0]], "relaxed_in": "r²SCAN", "starting_structure": "a calculated one from the Materials Project"}, "values": {"log_moment_slope_with_log_volume": 0.87, "hydrostatic_bulk_modulus_GPa": 224}, "ground_state": {"method": "r²SCAN", "program": "dft", "energy_above_hull_meV_per_atom": 0, "magnetic_order": "ferromagnetic"}, "notes_on_the_results": {"notes": ["With 2% less and more volume (steps of 0.02 in ln V), and the shape and atoms relaxed, in the same magnetic order, the pressure changes by +4.70 and −4.24 GPa, which is a bulk modulus of 224 GPa.", "The integral of the spin density's size, which is 0.85 μB per atom, changes by −1.72% when squeezed and by +1.78% when stretched, so d ln m/d ln V is 0.87. The net moment changes by −0.045 and +0.047 μB per formula unit.", "Its elastic constants didn't settle whether the structure is mechanically stable, and these results are for it with its symmetry kept."]}, "run_times": {"this_property": ["r²SCAN relaxation in a fixed cell, 3 runs (4 atoms, 4,394 k-points, spin-polarised, 1 step): 10 to 17 s each on 16 vCPUs, summing to 37 s."]}}